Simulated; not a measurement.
{"formula": "ZrFeSi", "space_group": "P4/nmm", "property": "orbital make-up of the electronic states", "method": {"name": "r²SCAN, with Löwdin's projections of the states", "program": "our DFT code", "known_error": "In our tests on 61 crystals, our DFT code and VASP agreed within 0.05 eV on a centre and 1 point on a share nine times in ten, but another choice of orbitals often changes a share by 10 to 60% of itself, and typically moves a centre by 0.1 eV, or by 0.3 for an early metal's d and 0.7 for a metal's p."}, "notes": ["Our DFT code projects the states on free atoms' orbitals, made orthogonal by Löwdin's method, and our own script averages over energy, so counts and shares are approximate.", "A shell's centre is the mean energy of the middle 80% of its filled states, over all its element's atoms, and its marks are the means around their 10% and 90% points. Its count includes its share of the bonds, so a formally empty shell has one too.", "Energies are from the Fermi level, and states are counted down to −12 eV, or −17 for Zr 4d and Si 3p. A shell may have gaps between its marks, so its centre is a mean and needn't be a level. Weight in a distant band can pull a mark far out, and the centre too.", "Densities of states are of both spins, and are converged to about 5%, except beside narrow peaks and in dips. Those at the Fermi level are averaged over about 0.1 eV, so beside a steep edge they take in its tail.", "The rest of the states lies in shells that aren't named, such as most elements' outer s, or in no orbital, as between the atoms. Most metals' empty p shells aren't projected on, so their neighbours' counts and shares take in part of that weight.", "The remaining notes are on the crystal's structure and ground state.", "r²SCAN puts the magnetic metals Cr, Fe and Co too low in energy beside many of their compounds, so one that has been made can seem unstable, most of all where that element is among its competing phases.", "r²SCAN can give a metal moments that are too large, or that the real one lacks, and can choose the wrong order."], "caution": "The crystal's structure or ground state is in some doubt; see the notes after the results.", "structure": {"origin_choice": 2, "cell": {"a": 3.706, "c": 6.827}, "sites": [["Zr", "2c", 0.25, 0.25, 0.3485], ["Fe", "2a", 0.75, 0.25, 0], ["Si", "2c", 0.25, 0.25, 0.7639]], "relaxed_in": "r²SCAN", "starting_structure": "a calculated one from the Alexandria database"}, "values": {"filled_shells": {"Zr 4d": {"electrons_per_atom": 3.2, "centre_eV": -2.1, "lower_mark_eV": -5.9, "upper_mark_eV": -0.5}, "Fe 3d": {"electrons_per_atom": 6.8, "centre_eV": -2.73, "lower_mark_eV": -4.6, "upper_mark_eV": -0.8}, "Si 3p": {"electrons_per_atom": 3.2, "centre_eV": -3.23, "lower_mark_eV": -5.3, "upper_mark_eV": -1.1}}, "states_at_the_fermi_level_per_eV_per_atom": 0.47, "mean_states_per_eV_per_atom_in_ranges_from_the_fermi_level": {"−1.5 to 0 eV": 0.81, "−0.3 to 0 eV": 0.52, "0 to 0.3 eV": 0.44, "0 to 1.5 eV": 0.65}, "shares_at_the_fermi_level_percent": {"Zr 4d": 46, "Fe 3d": 36, "Si 3p": 10, "the rest": 8}, "states_at_the_fermi_level_per_eV_per_atom_of_its_element": {"Zr 4d": 0.65, "Fe 3d": 0.51, "Si 3p": 0.13}}, "ground_state": {"method": "r²SCAN", "program": "our DFT code", "energy_above_hull_meV_per_atom": 5, "magnetic_order": "ferromagnetic"}, "notes_on_the_results": {"notes": ["Within 1.5 eV of the Fermi level the density of states, per eV and atom and averaged over about 0.1 eV, is highest (1.14) at −0.85 eV. It stays above half of that from −2.08 to −0.48 eV, which reaches beyond those 1.5 eV. Within 1.5 eV of the Fermi level it is lowest (0.42) at +0.25 eV.", "The remaining notes are on the crystal's structure and ground state.", "The crystal lies 5 meV per atom above another structure of this formula, one from the Materials Project in space group Pnma."]}, "run_times": {"this_property": ["Our DFT code, r²SCAN single point with density of states (6 atoms, 500 k-points, 3,240-point k-mesh for the density of states, spin-polarised): 22 s on 16 vCPUs (AMD EPYC)."]}}